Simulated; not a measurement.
{"formula": "CaZnSb2", "space_group": "I4/mmm", "property": "optical response and colour of a metal", "method": {"name": "r²SCAN+rVV10", "program": "dft", "known_error": "In our tests on 21 metals, its reflectance near 633 nm missed the measured one by 4 percentage points in the median, but by 19 to 28 in copper, TiN and AuAl₂, and in an earlier test by 38 in VN."}, "notes": ["The spectrum is that of independent particles, without local fields or spin–orbit coupling. The free electrons' damping isn't calculated, but taken as 0.1 eV. The transitions between bands are smeared by 0.1 eV, and their lifetimes, which would smooth peaks and dips, are left out.", "A reflectance is a flat surface's at normal incidence, and the colour is that of its mirror reflection in daylight. They and ε are means over polarisations. The film is free-standing and has that mean ε, and the sunlight is AM1.5G. The sphere is far smaller than the wavelength, and a value for a range is a mean over photon energy. The dip is the lowest clear local minimum from 390 to 750 nm, and its place is only rough.", "The lowest plasmon is taken as the first energy at which ε₁ rises through zero with an ε₂ under 2, or under 5 if that zero is sharp. The strongest peak of energy loss can lie far higher. Over 8 eV ε₁ often grazes zero, so the plasmon can be many eV wide, and another zero could have counted. Its energy hasn't been tested against measurement."], "values": {"unscreened_plasma_energy_of_free_electrons_eV": 3.91, "least_unscreened_plasma_energy_over_polarisations_eV": 0.86, "polarisation_of_plasmon_and_onset": "across c", "lowest_plasmon_eV": 14.09, "interband_onset_eV": null, "reflectance_percent": {"450 nm": 48, "550 nm": 36, "633 nm": 30, "650 nm": 28}, "permittivity_at_633_nm": {"ε1": 9.9, "ε2": 5.1}, "dip_in_reflectance": {"wavelength_nm": 660, "reflectance_percent": 28}, "interband_ε2": {"0.5 eV": 13, "0.75 eV": 9.0, "1 eV": 13, "1.25 eV": 5.4, "1.5 eV": 4.3, "2 eV": 5.3, "3 eV": 31, "5 eV": 9.7}, "colour_CIELAB": {"L*": 67, "a*": 1, "b*": -14, "C*": 14}, "sunlight_absorbed_by_an_opaque_piece_percent": 50, "daylight_through_a_10_nm_film_percent": 41, "width_of_hyperbolic_range_eV": 1.17, "absorption_of_a_small_sphere_in_water_um2_per_um3": {"400 to 700 nm": 7.3, "700 to 1350 nm": 9.7}, "mean_interband_ε2_from_800_to_2500_nm": 8.4}, "structure": {"cell": {"a": 4.295, "c": 21.971}, "sites": [["Ca", "4e", 0, 0, 0.1137], ["Zn", "4d", 0, 0.5, 0.25], ["Sb", "4c", 0, 0.5, 0], ["Sb", "4e", 0, 0, 0.328]], "relaxed_in": "r²SCAN+rVV10", "starting_structure": "a calculated one, made by putting other elements into a structure from the Materials Project or the Crystallography Open Database and relaxing it with the learned potential PET-OMat"}, "ground_state": {"method": "r²SCAN+rVV10", "program": "dft", "energy_above_hull_meV_per_atom": 22, "magnetic_order": "none"}, "notes_on_the_results": {"notes": ["The free electrons' plasma energy is 3.91 eV (4.7 across c and 0.9 along c). The plasmon is given for light polarised across c, where the crystal conducts best. That polarisation's ε₁ first rises through zero at 1.71 eV, but with an ε₂ of 4.9 that is too damped to count as a plasmon. With such a loss a zero counts only if its width is under a fifth of its energy, and this one's width is 0.44 eV. The lowest zero that is sharp, or has little loss, is the plasmon at 14.09 eV.", "Up to 8 eV, the mean ε₂ of the transitions between bands has local peaks of 13 at 0.9 eV and 31 at 3.0 eV. For light polarised across c, the ε₂ of the transitions between bands is already over 1 at 0.3 eV, the lowest energy that is looked at, so no onset is given. A clear window, in which it stays under 1 just above the plasmon, is looked for only where the plasmon lies under 5 eV.", "At 633 nm, by axis, ε is 5.3 + 4.8i across c and 19 + 5.7i along c. Depending on the polarisation, it reflects 24% across c and 41% along c, a contrast of 17 points.", "Between 0.5 and 5 eV, a small sphere of it in water absorbs with its most prominent peak at 1.60 eV, where its cross-section for each volume is 23 μm² per μm³ and ε is −2.8 + 5.1i for the polarisation that absorbs most. By 5 eV that cross-section has risen further, to 54. The sphere's plasmon needs ε₁ near −3.5 and a small ε₂.", "From 0.32 eV to 1.49 eV the crystal is hyperbolic: ε₁ is negative for one polarisation and positive for another, and in both larger in size than ε₂. The loss matters least at 0.52 eV, where ε is −116 + 32i across c and 11 + 1.7i along c. Its lower end is set by the positive ε₁, and just beyond it ε is 5.4 + 5.7i along c. Its upper end is set by the negative ε₁, and just beyond it ε is −5.6 + 5.7i across c."]}, "run_times": {"this_property": ["r²SCAN+rVV10 single point with independent-particle optics (8 atoms, 288 k-points, 120 bands, k·p interpolation between the k-points): 93 s on 4 vCPUs (AMD EPYC)."]}}